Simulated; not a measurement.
{"formula": "ZnFeRhO4", "space_group": "Imma", "property": "relaxed structure and formation energy", "method": {"name": "r²SCAN+U (U = 2.5 eV on Fe)", "program": "dft", "known_error": "On oxides and halides with a U in our tests, it missed measured formation enthalpies by 0.03 eV per atom and volumes by 1% on average. Its competing phases and elements may have used one too. Put on one zero, their energies agreed within 0.13 meV per atom in nine of ten, but about one magnetic run in fifty ended in another state."}, "notes": ["A learned potential took the relaxation's first steps, and DFT finished it. No distortion of lower symmetry was looked for, except any that an order of spins or orbitals brings, so the crystal may be unstable against one.", "The hull is built from a list of measured and predicted phases of these elements, in the same method. Most of those were relaxed by a learned potential and then loosely by DFT, which in a few left the potential's cell as it was.", "The energies of the metals with a U, and of O₂, F₂ and Cl₂, each have a shift that is fitted to measured formation enthalpies.", "A label such as O1 counts that element's sites, in the structure's order.", "The formation energy is relative to hcp Zn, Fe's fitted energy, fcc Rh and O₂'s fitted energy.", "Our list of phases has no other structure of this formula, so none was compared.", "Its gap is called direct or indirect in the zone of the magnetic cell, which is twice as large as the crystal's primitive cell and folds its bands.", "In our tests on oxides, the gap in r²SCAN with a U missed measured ones by 0.5 eV on average, and was about as often too wide as too narrow.", "r²SCAN+U can choose the wrong magnetic order, or give one to a crystal that really has none."], "structure": {"cell": {"a": 5.958, "b": 6.068, "c": 8.411}, "sites": [["Zn", "4e", 0, 0.25, 0.6312], ["Fe", "4c", 0.25, 0.25, 0.25], ["Rh", "4a", 0, 0, 0], ["O", "8h", 0, 0.0227, 0.2439], ["O", "8i", 0.2309, 0.25, 0.0084]], "relaxed_in": "r²SCAN+U (U = 2.5 eV on Fe)", "before_relaxation": {"source": "a calculated one, made by putting other elements into a structure from the Materials Project or the Crystallography Open Database and relaxing it with the learned potential PET-OMat", "space_group": "Imma", "cell": {"a": 6.012, "b": 6.129, "c": 8.533}, "sites": [["Zn", "4e", 0, 0.25, 0.6328], ["Fe", "4c", 0.25, 0.25, 0.25], ["Rh", "4a", 0, 0, 0], ["O", "8h", 0, 0.0235, 0.2421], ["O", "8i", 0.2295, 0.25, 0.0089]]}}, "values": {"formation_energy_eV_per_atom": -1.481, "energy_above_hull_meV_per_atom": 0, "band_gap_eV": 1.14, "gap_is_direct": false, "least_direct_gap_eV": 1.16, "density_g_per_cm3": 6.29, "volume_Å3_per_atom": 10.86, "magnetic_order": "antiferromagnetic", "kind_of_order_is_decided_in_this_method": true, "net_moment_μB_per_formula_unit": 0.0, "dimensions_of_bonding": 3, "is_polar": false, "nearest_neighbours_Å": {"Zn–O": 1.96, "Fe–O": 2.03, "Rh–O": 2.05}, "neighbours": {"Zn": "4 O (2 at 1.96 and 2 at 1.99 Å) [ZnO₄ tetrahedron, angles 108 to 115°]", "Fe": "6 O (4 at 2.03 and 2 at 2.04 Å) [FeO₆ octahedron, angles 86 to 94°]", "Rh": "6 O (4 at 2.05 and 2 at 2.06 Å) [RhO₆ octahedron, angles 84 to 96°]", "O1": "1 Zn at 1.96 Å, 2 Fe at 2.03 Å and 1 Rh at 2.06 Å", "O2": "1 Zn at 1.99 Å, 1 Fe at 2.04 Å and 2 Rh at 2.05 Å"}, "shortest_distances_of_other_pairs_Å": {"Fe–Fe": 2.98, "Fe–Rh": 2.99, "Rh–Rh": 3.03, "Zn–Rh": 3.45, "Zn–Fe": 3.52, "Zn–Zn": 3.59}, "lowest_mixture_of_other_formulas": [{"formula": "Zn2FeRh3O8", "space_group": "R-3m", "share_of_atoms": 0.5, "formation_energy_eV_per_atom": -1.359, "structure_is_by_analogy": true}, {"formula": "Zn2Fe3RhO8", "space_group": "R-3m", "share_of_atoms": 0.5, "formation_energy_eV_per_atom": -1.597, "structure_is_by_analogy": true}], "energy_above_that_mixture_meV_per_atom": -3}, "notes_on_the_results": {"notes": ["Through its 4 O, Zn shares corners with 6 Fe and 6 Rh. Through its 6 O, Fe shares edges with 2 Fe and 4 Rh, and corners with 6 Zn. Through its 6 O, Rh shares edges with 4 Fe and 2 Rh, and corners with 6 Zn.", "Occupations of the d shells' natural orbitals, out of 1 for each spin, with U = 2.5 eV on Fe: Fe, majority 1.00 × 3, 0.99 × 2 and minority 0.28, 0.26, 0.09, 0.08 × 2."]}, "run_times": {"relaxation_and_ground_state": ["r²SCAN+U single point, 8 runs: from 8 s (14 atoms, 4×4×4 k-mesh, light settings) to 23 s (28 atoms, 36 k-points, spin-polarised, light settings) on 4 vCPUs (AMD EPYC), summing to 1.8 min.", "r²SCAN+U single point, 8 runs (spin-polarised): from 8 s (28 atoms, 32 k-points, light settings) to 23 s (28 atoms, 160 k-points) on 16 vCPUs, summing to 1.8 min.", "r²SCAN+U relaxation, 2 runs (14 atoms, 5×5×5 k-mesh, spin-polarised): 13 s (6 steps) and 14 s (5 steps) on 16 vCPUs (AMD EPYC).", "r²SCAN+U search for the lowest filling of the orbitals (14 atoms, 16 k-points, spin-polarised, light settings): 3.4 min on 4 vCPUs (AMD EPYC).", "r²SCAN+U single point with band energies, 2 runs (28 atoms, 160 k-points, spin-polarised): 25 s (bands at 12 k-points) and 36 s (bands at 80 k-points) on 16 vCPUs (AMD EPYC).", "Together these used 73 vCPU-minutes."]}}